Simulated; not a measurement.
{"formula": "P", "space_group": "Cmce", "property": "Seebeck coefficient against doping and temperature", "of": {"carriers": "holes"}, "method": {"name": "Boltzmann equation at a constant relaxation time, on r²SCAN's bands with spin–orbit coupling and without rVV10", "program": "The DFT code and BoltzTraP2 26.3.1", "known_error": "In our tests on six undoped semimetals at 300 K, it had the wrong sign in four, and missed the measured coefficients by 9 to 177 μV/K. In our tests on 18 doped crystals with gaps under 1 eV in r²SCAN, it missed 76 measured coefficients by 24 μV/K in the median, and nine in ten by under 100."}, "notes": ["BoltzTraP2 interpolated the bands from 296 k-points that symmetry leaves distinct, and misses further points near the edges by about 6 meV.", "Each mass is that of one parabolic band with as many holes and the same conductivity or Seebeck coefficient. Those are of the holes alone, and count the undoped crystal's own among them.", "While one sign of carrier conducts, the coefficient depends on how the relaxation time changes with energy, and not on its length. The second set of values has scattering in proportion to the density of states, which in doped crystals missed measurements by more, nearly always falling short, and sometimes had the wrong sign.", "Doping only moves the Fermi level in the static crystal's bands, which is crude at 10²¹ per cm³. Phonon drag and polarons are left out, and whether the crystal can be so doped or so heated isn't calculated."], "caution": "Some of these results are doubtful; see the notes after them.", "values": {"net_doping_per_cm3": [1e+18, 1e+19, 1e+20, 1e+21], "seebeck_coefficient_microvolt_per_K": {"300 K": [34, 101, 41, null], "600 K": [-9, 62, 80, null], "900 K": [-31, 4, 103, null]}, "seebeck_coefficient_with_scattering_by_density_of_states_microvolt_per_K": {"300 K": [-4, 37, 14, null], "600 K": [4, 21, 29, null], "900 K": [20, 25, 40, null]}, "seebeck_coefficient_by_axis_microvolt_per_K": {"a": {"300 K": [80, 151, 58, null], "600 K": [-74, 61, 109, null], "900 K": [-128, -72, 130, null]}, "b": {"300 K": [-32, 135, 53, null], "600 K": [-76, 32, 100, null], "900 K": [-74, -30, 122, null]}, "c": {"300 K": [43, 93, 34, null], "600 K": [16, 70, 69, null], "900 K": [0, 28, 91, null]}}, "conductivity_over_relaxation_time_1e18_per_ohm_m_s": {"300 K": [0.93, 2.0, 9.5, null], "600 K": [2.3, 2.6, 9.2, null], "900 K": [4.5, 4.5, 9.1, null]}, "conductivity_over_relaxation_time_by_axis_1e18_per_ohm_m_s": {"a": {"300 K": [0.1, 0.29, 2.8, null], "600 K": [0.48, 0.53, 2.9, null], "900 K": [1.4, 1.4, 3.0, null]}, "b": {"300 K": [0.37, 0.75, 6.4, null], "600 K": [1.4, 1.4, 6.3, null], "900 K": [3.2, 3.1, 6.5, null]}, "c": {"300 K": [2.3, 4.9, 19, null], "600 K": [5.1, 5.8, 19, null], "900 K": [8.7, 9.0, 18, null]}}, "undoped_seebeck_coefficient_microvolt_per_K": {"300 K": -1, "600 K": -18, "900 K": -36}, "undoped_seebeck_coefficient_with_scattering_by_density_of_states_microvolt_per_K": {"300 K": -19, "600 K": 2, "900 K": 19}, "undoped_seebeck_coefficient_by_axis_microvolt_per_K": {"a": {"300 K": 34, "600 K": -91, "900 K": -134}, "b": {"300 K": -81, "600 K": -88, "900 K": -78}, "c": {"300 K": 11, "600 K": 9, "900 K": -3}}, "undoped_conductivity_over_relaxation_time_1e18_per_ohm_m_s": {"300 K": 0.92, "600 K": 2.3, "900 K": 4.5}, "undoped_conductivity_over_relaxation_time_by_axis_1e18_per_ohm_m_s": {"a": {"300 K": 0.096, "600 K": 0.48, "900 K": 1.5}, "b": {"300 K": 0.39, "600 K": 1.4, "900 K": 3.2}, "c": {"300 K": 2.3, "600 K": 5.0, "900 K": 8.7}}, "undoped_carriers_of_each_sign_per_cm3": {"300 K": 1.8e+18, "600 K": 7.9e+18, "900 K": 2.1e+19}, "fermi_level_below_the_valence_band_top_eV": {"300 K": [0.0, 0.06, 0.24, null], "600 K": [0.0, 0.04, 0.22, null], "900 K": [0.02, 0.04, 0.2, null]}, "conductivity_mass_in_electron_masses": {"300 K": [0.12, 0.15, 0.3, null], "600 K": [0.19, 0.2, 0.31, null], "900 K": [0.25, 0.26, 0.32, null]}, "seebeck_mass_in_electron_masses": {"300 K": [0.19, 0.2, 0.3, null], "600 K": [0.23, 0.24, 0.31, null], "900 K": [0.27, 0.28, 0.32, null]}, "highest_power_factor_over_relaxation_time_1e10_W_per_m_K2_s": {"300 K": 2.1, "600 K": 5.9, "900 K": 12}, "doping_at_that_power_factor_per_cm3": {"300 K": 1e+19, "600 K": 9e+19, "900 K": 4e+20}, "seebeck_coefficient_at_that_power_factor_microvolt_per_K": {"300 K": 93, "600 K": 85, "900 K": 68}, "with_a_coefficient_of_at_least_100_microvolt_per_K": {"highest_power_factor_over_relaxation_time_1e10_W_per_m_K2_s": {"300 K": 2.0, "600 K": 5.5, "900 K": 10}, "doping_at_that_power_factor_per_cm3": {"300 K": 1e+19, "600 K": 5e+19, "900 K": 1e+20}, "seebeck_coefficient_at_that_power_factor_microvolt_per_K": {"300 K": 100, "600 K": 100, "900 K": 100}}, "gap_of_these_bands_eV": 0.0}, "structure": {"cell": {"a": 3.302, "b": 10.695, "c": 4.467}, "sites": [["P", "8f", 0, 0.0991, 0.0851]], "relaxed_in": "r²SCAN+rVV10", "starting_structure": "a measured one from the Crystallography Open Database"}, "ground_state": {"method": "r²SCAN+rVV10", "program": "dft", "energy_above_hull_meV_per_atom": 0, "magnetic_order": "none"}, "notes_on_the_results": {"notes": ["The undoped crystal's own electrons and holes change the coefficient by 10 μV/K or more up to 10¹⁹ per cm³ at 300 K, up to 10¹⁹ at 600 K and up to 10²⁰ at 900 K, and the second set's often at heavier doping and lower temperature too. Those values, of which some even have their sign reversed, hang on the gap, and on giving electrons and holes the same relaxation time. r²SCAN can close a real gap. HSE06 gives these bands a gap of 0.41 eV.", "The bands have next to no gap or overlap, against a gap or overlap of under 0.05 eV without spin–orbit coupling. A narrow gap or an overlap can change much with the method, and these results with it.", "Within 0.3 eV of their top, the valence bands have maxima at the zone-boundary point k = (0, 1, 0) (one valley). Here k is in the reciprocal axes of the conventional cell. Valleys with a barrier of under 15 meV between them count as one.", "If the real crystal has a gap, even HSE06 may leave it too narrow or closed, since the structure was relaxed without one, which can move the bonds that set it.", "The undoped values hang on the gap, and the coefficient above all on the assumption that electrons and holes have the same relaxation time. At 600 and 900 K the two sets disagree even in its sign, so the bands alone don't settle it.", "A null Seebeck coefficient at one doping is where the Fermi level would lie over 0.5 eV beyond the gap, which wasn't calculated.", "The values without an axis are for grains of all orientations side by side. It can conduct under 5% as well along a as it does at best, so the coefficient there is of little use, and a few carriers of the other sign can set it.", "The highest power factor is sought among the dopings of 10¹⁷ to 10²¹ per cm³ that give the coefficient the carriers' own sign, and leave the Fermi level within 0.5 eV of the gap. At 300, 600 and 900 K its coefficient is under 100 μV/K in size, so the carriers' own conduction of heat would leave a poor thermoelectric.", "The remaining notes are on the crystal's structure and ground state.", "The ground state's bands, in r²SCAN+rVV10, touch or overlap only slightly, and that functional can close a real gap."]}, "run_times": {"this_property": ["r²SCAN single point, 2 runs (4 atoms): 2 s (144 k-points) and 15 s (2,646 k-points) on 4 vCPUs.", "r²SCAN single point with band energies, 2 runs (4 atoms, 576 k-points): 4 s (bands at 4 k-points) and 12 s (bands at 429 k-points) on 4 vCPUs.", "r²SCAN single point with band energies (4 atoms, 576 k-points, bands at 1,475 k-points): 11 s on 16 vCPUs (Intel Xeon).", "r²SCAN+SOC single point with band energies, 4 runs (4 atoms, 648 k-points): from 6 s (bands at 56 k-points) to 15 s (bands at 99 k-points) on 16 vCPUs (AMD EPYC), summing to 40 s.", "BoltzTraP2, band interpolation and Boltzmann transport (4 atoms, 4 bands, 296 irreducible k-points): 16 s on 4 vCPUs (AMD EPYC).", "BoltzTraP2, band interpolation and search for valleys (4 atoms, 4 bands, 296 irreducible k-points): 14 s on 4 vCPUs (AMD EPYC).", "Together these used 18 vCPU-minutes."]}}